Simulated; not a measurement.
{"formula": "Mg2HgZnS4", "space_group": "I-42m", "property": "band gap", "method": {"name": "HSE06, without phonons or spin–orbit coupling, but for the values that name the coupling", "program": "dft", "known_error": "In our tests on 150 semiconductors to which it gave 1 to 4 eV, HSE06 missed the measured gap by 0.3 eV on average, and was up to about 1 eV too narrow in ionic ones."}, "notes": ["The change that spin–orbit coupling makes to the gap is from HSE06 made self-consistent with it."], "structure": {"cell": {"a": 5.691, "c": 11.156}, "sites": [["Mg", "4d", 0, 0.5, 0.25], ["Hg", "2a", 0, 0, 0], ["Zn", "2b", 0, 0, 0.5], ["S", "8i", 0.2325, 0.2325, 0.3741]], "relaxed_in": "r²SCAN", "starting_structure": "a calculated one from the Alexandria database"}, "values": {"band_gap_eV": 2.79, "gap_type": "direct", "valence_top_at": "Γ", "conduction_bottom_at": "Γ", "least_direct_gap_eV": 2.79, "band_gap_with_spin_orbit_eV": 2.77, "least_direct_gap_with_spin_orbit_eV": 2.77}, "ground_state": {"method": "r²SCAN", "program": "dft", "energy_above_hull_meV_per_atom": 29, "band_gap_eV": 2.19, "band_gap_with_spin_orbit_eV": 2.17, "magnetic_order": "none"}, "run_times": {"this_property": ["HSE06 single point, 2 runs (8 atoms): 10 s (3×3×3 k-mesh) and 30 s (75 k-points) on 16 vCPUs (AMD EPYC).", "HSE06+SOC single point (8 atoms, 3×3×3 k-mesh): 45 s on 16 vCPUs (AMD EPYC).", "Together these used 23 vCPU-minutes."]}}